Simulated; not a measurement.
{"formula": "Ca3PbTi4O12", "space_group": "Pm", "property": "effective masses", "method": {"name": "r²SCAN without spin–orbit coupling or phonons, as the bare bands' conductivity masses, averaged over each edge's carriers at 300 K", "program": "The DFT code and BoltzTraP2 26.3.1", "known_error": "In our tests against HSE06 with spin–orbit coupling, r²SCAN's mean masses were 8% off for the electrons of 12 semiconductors and 13% off for the holes of nine, which were mostly too light."}, "notes": ["A carrier's mass is the harmonic mean over directions.", "The distance to the next band is the least at one k-point, among the states within 0.1 eV of the edge.", "Spin–orbit coupling on its heavy atoms can change the masses markedly.", "Values are capped at 50 mₑ. A heavier mass is only rough, and the interpolation's noise can make it far too light.", "Coordinates of k are in the reciprocal axes of the conventional cell.", "The remaining notes are on the crystal's structure and ground state.", "The gap in r²SCAN is typically 20 to 30% too narrow, by our tests."], "structure": {"cell": {"a": 5.446, "b": 7.686, "c": 5.499, "beta": 89.84}, "sites": [["Ca", "1a", 0, 0, 0], ["Ca", "1a", 0.4867, 0, 0.5082], ["Ca", "1b", 0.4921, 0.5, 0.5725], ["Pb", "1b", 0.9905, 0.5, 0.0458], ["Ti", "2c", 0.4939, 0.2442, 0.035], ["Ti", "2c", 0.9861, 0.2471, 0.5302], ["O", "1a", 0.5696, 0, 0.0803], ["O", "1a", 0.9266, 0, 0.5619], ["O", "1b", 0.0611, 0.5, 0.563], ["O", "1b", 0.452, 0.5, 0.0286], ["O", "2c", 0.2095, 0.2093, 0.2703], ["O", "2c", 0.2826, 0.2084, 0.7721], ["O", "2c", 0.7024, 0.2831, 0.3492], ["O", "2c", 0.7785, 0.2672, 0.8368]], "relaxed_in": "r²SCAN", "starting_structure": "a calculated one from the Materials Project"}, "values": {"electron_mass_mₑ": 1.0, "electron_masses_by_direction_mₑ": {"along [10−1]": 0.66, "along b": 0.74, "along [101]": "over 50"}, "electron_density_of_states_mass_mₑ": 2.6, "effective_density_of_conduction_states_at_300_K_per_cm3": 1.1e+20, "conduction_bottom_at": "Γ", "distance_to_the_next_conduction_band_eV": 0.07, "hole_mass_mₑ": 2.0, "hole_masses_by_direction_mₑ": {"at 7° from the normal to the ab plane": 0.9, "at 7° from a": 3.7, "along b": 7.1}, "hole_density_of_states_mass_mₑ": 2.6, "effective_density_of_valence_states_at_300_K_per_cm3": 1e+20, "valence_top_at": "zone-boundary point k = (0.5, 0, 0.5)", "distance_to_the_next_valence_band_eV": 0.69}, "ground_state": {"method": "r²SCAN", "program": "dft", "energy_above_hull_meV_per_atom": 19, "magnetic_order": "none"}, "notes_on_the_results": {"notes": ["Electrons, whose edge lies at Γ: 0.66 mₑ along [10−1], 0.74 along b and 72 along [101], with a harmonic mean of 1.04. Their density-of-states mass, with all bands and valleys, is 2.61 mₑ. At the edge's own wavevector, the next band lies 0.13 eV higher. Among the states within 0.1 eV of the edge, that vertical distance falls to about 0.07 eV."]}, "run_times": {"this_property": ["r²SCAN single point with band energies, 5 runs (20 atoms, 36 k-points): from 14 s (bands at 78 k-points) to 59 s (bands at 291 k-points) on 16 vCPUs (Intel Xeon), summing to 3.5 min.", "BoltzTraP2, band interpolation and Boltzmann transport (20 atoms, 5 bands, 588 irreducible k-points): 6 s on 4 vCPUs (AMD EPYC).", "Together these used 56 vCPU-minutes."]}}